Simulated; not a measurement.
{"formula": "BaIrAgGe", "space_group": "P4/nmm", "property": "relaxed structure and formation energy", "method": {"name": "r²SCAN", "program": "our DFT code", "known_error": "On alloys and other crystals with few anions or none in our tests, it missed measured formation enthalpies by 0.05 eV per atom and volumes by 1.5% on average. Its competing phases and elements may have used any of our builds. Put on one zero, their energies agreed within 0.13 meV per atom in nine of ten, but about one magnetic run in fifty ended in another state."}, "notes": ["A learned potential took the relaxation's first steps, and DFT finished it. No distortion of lower symmetry was looked for, except any that an order of spins or orbitals brings, so the crystal may be unstable against one.", "The values with spin–orbit coupling rest on a further run, with no atom moved. All the others leave it out. In our tests on six compounds, our DFT code and VASP differed by 0.01 eV per atom on average in the coupling's effect on the formation energy.", "The hull is built from a list of measured and predicted phases of these elements, in the same method. Most of those were relaxed by a learned potential and then loosely by DFT, which in a few left the potential's cell as it was.", "In our tests the cohesive energies of 22 transition metals missed by 0.4 eV per atom on average, and a compound carries its elements' errors in proportion.", "The states at the Fermi level are averaged over about 0.1 eV.", "The formation energy is relative to bcc Ba, fcc Ir, fcc Ag and diamond Ge.", "Our list of phases has no other structure of this formula, so none was compared."], "structure": {"origin_choice": 2, "cell": {"a": 4.131, "c": 11.667}, "sites": [["Ba", "2c", 0.25, 0.25, 0.2563], ["Ir", "2a", 0.75, 0.25, 0], ["Ag", "2b", 0.75, 0.25, 0.5], ["Ge", "2c", 0.25, 0.25, 0.887]], "relaxed_in": "r²SCAN", "before_relaxation": {"source": "a calculated one from the Alexandria database", "space_group": "P4/nmm", "origin_choice": 2, "cell": {"a": 4.169, "c": 11.747}, "sites": [["Ba", "2c", 0.25, 0.25, 0.2558], ["Ir", "2a", 0.75, 0.25, 0], ["Ag", "2b", 0.75, 0.25, 0.5], ["Ge", "2c", 0.25, 0.25, 0.8858]]}}, "values": {"formation_energy_eV_per_atom": -0.484, "energy_above_hull_meV_per_atom": 63, "cohesive_energy_eV_per_atom": 4.46, "band_gap_eV": 0.0, "states_at_fermi_level_per_eV_per_atom": 0.42, "unenhanced_sommerfeld_coefficient_mJ_per_K2_per_mol_of_atoms": 0.99, "density_g_per_cm3": 8.51, "volume_Å3_per_atom": 24.88, "magnetic_order": "none", "formation_energy_with_spin_orbit_eV_per_atom": -0.471, "band_gap_with_spin_orbit_eV": 0.0, "states_at_fermi_level_with_spin_orbit_per_eV_per_atom": 0.41, "dimensions_of_bonding": 3, "is_polar": false, "nearest_neighbours_Å": {"Ir–Ge": 2.45, "Ag–Ag": 2.92, "Ba–Ge": 3.37}, "neighbours": {"Ba": "4 Ge at 3.37 Å, 4 Ag at 3.51 Å, 4 Ir at 3.63 Å and 4 Ba at 4.13 Å", "Ir": "4 Ge at 2.45 Å, 4 Ir at 2.92 Å and 4 Ba at 3.63 Å", "Ag": "4 Ag at 2.92 Å and 4 Ba at 3.51 Å", "Ge": "4 Ir at 2.45 Å and 4 Ba at 3.37 Å"}, "shortest_distances_of_other_pairs_Å": {"Ge–Ge": 3.93}, "lowest_mixture_of_other_formulas": [{"formula": "BaIr2Ge2", "space_group": "P2_1/c", "share_of_atoms": 0.625, "formation_energy_eV_per_atom": -0.701, "structure_is_by_analogy": true}, {"formula": "BaAg2", "space_group": "P6/mmm", "share_of_atoms": 0.375, "formation_energy_eV_per_atom": -0.291, "structure_is_from": "the Materials Project"}], "energy_above_that_mixture_meV_per_atom": 63}, "notes_on_the_results": {"notes": ["The BaAg₂ in the mixture lies 7 meV per atom below a measured form, which is in space group Imma (COD 2009180).", "No lower state came from starting with parallel or opposed spins."]}, "run_times": {"relaxation_and_ground_state": ["The learned potential PET-MAD, first guess at the structure, which DFT may not use (8 atoms): 18 s on 4 vCPUs (AMD EPYC).", "Our DFT code, r²SCAN single point, 8 runs: from 8 s (8 atoms, 144 k-points, light settings) to 44 s (16 atoms, 72 k-points, spin-polarised, light settings) on 4 vCPUs (Intel Xeon), summing to 2.6 min.", "Our DFT code, r²SCAN single point, 2 runs (16 atoms, 72 k-points, spin-polarised, light settings): 11 to 14 s each on 16 vCPUs (Intel Xeon).", "Our DFT code, r²SCAN relaxation (8 atoms, 196 k-points, 5 steps): 25 s on 4 vCPUs (Intel Xeon).", "Our DFT code, r²SCAN single point with band energies (8 atoms, 256 k-points, bands at 121 k-points): 19 s on 16 vCPUs (Intel Xeon).", "Our DFT code, r²SCAN single point with density of states (8 atoms, 147 k-points, 1,176-point k-mesh for the density of states): 20 s on 4 vCPUs (Intel Xeon).", "Our DFT code, r²SCAN+SOC single point with density of states (8 atoms, 147 k-points, 1,176-point k-mesh for the density of states): 41 s on 16 vCPUs (Intel Xeon).", "Together these used 37 vCPU-minutes."]}}